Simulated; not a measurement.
{"series": "Guests as interstitials at the coincidence interface of Al3Sc(111) with Si-terminated 3C-SiC(111)", "what_changes": "the guest", "about": "These values are gathered from the members' own records, and the series may have further members that aren't given here. A pair of members is compared in the methods that have both. The methods disagree on it if two put it in opposite orders, each by more than any stated margin, and it's otherwise too close to tell if one is within that margin. Signs are counted likewise. A percentage is null where the mean size is within the margin. Agreement between methods doesn't show that they're right.", "quantities": [{"quantity": "segregation energy, in eV: the guest's lowest form at the interface less its lowest in the bulk, so negative where it's bound", "methods_and_checks": ["r²SCAN relaxations, from a learned potential's search, with the other methods as single points on those structures, scaled to their own lattices. They're at 0 K, with one guest in a small periodic cell. A guest is kept to its named sort of site, in the bulk too, though it may prefer another. In our tests on 6 cases at interfaces, twice the area moved the lowest segregation energy by 0.04 eV on average (8% of the mean size, and at most 0.11 eV), and the change in the work of separation by 0.07 eV on average (8% of the mean size, and at most 0.18 eV). Harder searches on other potentials found a form over 0.05 eV lower, in the bulk or at the interface, in none of 20 random cases, and on the faces in 4 of 20. None of those tests had a compound wire or SiO2. An added guest in a conducting compound has many forms. Too few measurements could be compared to pass or fail our segregation energies at interfaces. Against the only one, a loosely measured enthalpy at Al's interface with Al₂O₃, r²SCAN bound the guest too weakly, by 57% of the measured size."], "members": [{"member": "H as an interstitial", "r²SCAN": -0.96, "PBEsol": -0.73, "RPBE": -0.85}, {"member": "B as an interstitial", "r²SCAN": -1.08, "PBEsol": -0.8, "RPBE": -0.86}, {"member": "C as an interstitial", "r²SCAN": -0.76, "PBEsol": -0.48, "RPBE": -0.61}, {"member": "N as an interstitial", "r²SCAN": -1.86, "PBEsol": -1.45, "RPBE": -1.62}, {"member": "O as an interstitial", "r²SCAN": -1.54, "PBEsol": -1.32, "RPBE": -1.28}, {"member": "F as an interstitial", "r²SCAN": -1.1, "PBEsol": -0.83, "RPBE": -0.92}], "agreement": {"margin": 0.05, "all methods": {"on_each_member's_sign": {"agree": 6, "disagree": 0}, "on_each_pair's_order": {"agree": 13, "disagree": 0, "too_close_to_tell": 2}}, "PBEsol against r²SCAN": {"on_each_member's_sign": {"agree": 6, "disagree": 0}, "on_each_pair's_order": {"agree": 14, "disagree": 0, "too_close_to_tell": 1}, "mean_difference": 0.282, "mean_absolute_difference_as_percent_of_the_mean_size": 23.2, "mean_absolute_difference_in_changes_between_members_as_percent_of_their_mean_size": 15.3}, "RPBE against r²SCAN": {"on_each_member's_sign": {"agree": 6, "disagree": 0}, "on_each_pair's_order": {"agree": 13, "disagree": 0, "too_close_to_tell": 2}, "mean_difference": 0.193, "mean_absolute_difference_as_percent_of_the_mean_size": 15.9, "mean_absolute_difference_in_changes_between_members_as_percent_of_their_mean_size": 14.6}}}, {"quantity": "change in the ideal work of separation, in eV for each guest, when the interface is parted into two free faces, with the guest on the face of the wire", "methods_and_checks": ["r²SCAN relaxations, from a learned potential's search, with the other methods as single points on those structures, scaled to their own lattices. They're at 0 K, with one guest in a small periodic cell. A guest is kept to its named sort of site, in the bulk too, though it may prefer another. In our tests on 6 cases at interfaces, twice the area moved the lowest segregation energy by 0.04 eV on average (8% of the mean size, and at most 0.11 eV), and the change in the work of separation by 0.07 eV on average (8% of the mean size, and at most 0.18 eV). Harder searches on other potentials found a form over 0.05 eV lower, in the bulk or at the interface, in none of 20 random cases, and on the faces in 4 of 20. None of those tests had a compound wire or SiO2. An added guest in a conducting compound has many forms. This sort missed its lab check, of the sign of a guest's effect on adhesion. With the guest in the lowest form that counted on either face, r²SCAN (in some cases r²SCAN+rVV10) had the right sign in 12 of 13 cases where it lowers a measured adhesion, and in 6 of 11 where it raises one (3 of 11 before we found values on oxides' faces unsound, and stopped counting them). With the guest kept on the wire's face those were 9 of 13 and 9 of 11. Most of the measurements are loose, and a bare face can be far more reactive than a real one."], "members": [{"member": "H as an interstitial", "note": "In r²SCAN, PBEsol and RPBE, on the faces, the cell without the guest is magnetic, and the guest can change its moments. The clean Al3Sc parts more easily within itself, so this isn't where the joint would break, and its own atoms may also gain by staying on the other face. ", "r²SCAN": -0.28, "PBEsol": -0.37, "RPBE": -0.28}, {"member": "B as an interstitial", "note": "In r²SCAN, PBEsol and RPBE, on the faces, the cell without the guest is magnetic, and the guest can change its moments. The clean Al3Sc parts more easily within itself, so this isn't where the joint would break, and its own atoms may also gain by staying on the other face. ", "r²SCAN": 0.12, "PBEsol": 0.1, "RPBE": 0.17}, {"member": "C as an interstitial", "note": "In r²SCAN, PBEsol and RPBE, on the faces, the cell without the guest is magnetic, and the guest can change its moments. The clean Al3Sc parts more easily within itself, so this isn't where the joint would break, and its own atoms may also gain by staying on the other face. ", "r²SCAN": 0.09, "PBEsol": -0.16, "RPBE": 0.04}, {"member": "N as an interstitial", "note": "In r²SCAN, PBEsol and RPBE, on the faces, the cell without the guest is magnetic, and the guest can change its moments. The clean Al3Sc parts more easily within itself, so this isn't where the joint would break, and its own atoms may also gain by staying on the other face. ", "r²SCAN": 1.22, "PBEsol": 1.02, "RPBE": 0.94}, {"member": "O as an interstitial", "note": "In r²SCAN, PBEsol and RPBE, on the faces, the cell without the guest is magnetic, and the guest can change its moments. The clean Al3Sc parts more easily within itself, so this isn't where the joint would break, and its own atoms may also gain by staying on the other face. ", "r²SCAN": -0.1, "PBEsol": -0.26, "RPBE": -0.28}, {"member": "F as an interstitial", "note": "In r²SCAN, PBEsol and RPBE, on the faces, the cell without the guest is magnetic, and the guest can change its moments. The clean Al3Sc parts more easily within itself, so this isn't where the joint would break, and its own atoms may also gain by staying on the other face. ", "r²SCAN": -1.47, "PBEsol": -1.65, "RPBE": -1.58}], "agreement": {"margin": 0.05, "all methods": {"on_each_member's_sign": {"agree": 5, "disagree": 1}, "on_each_pair's_order": {"agree": 13, "disagree": 0, "too_close_to_tell": 2}}, "PBEsol against r²SCAN": {"on_each_member's_sign": {"agree": 5, "disagree": 1}, "on_each_pair's_order": {"agree": 14, "disagree": 0, "too_close_to_tell": 1}, "mean_difference": -0.15, "mean_absolute_difference_as_percent_of_the_mean_size": 27.4, "mean_absolute_difference_in_changes_between_members_as_percent_of_their_mean_size": 10.1}, "RPBE against r²SCAN": {"on_each_member's_sign": {"agree": 5, "disagree": 0, "too_close_to_tell": 1}, "on_each_pair's_order": {"agree": 13, "disagree": 0, "too_close_to_tell": 2}, "mean_difference": -0.095, "mean_absolute_difference_as_percent_of_the_mean_size": 20.4, "mean_absolute_difference_in_changes_between_members_as_percent_of_their_mean_size": 15.2}}}, {"quantity": "change in the ideal work of separation, in eV for each guest, when the interface is parted into two free faces, with the guest on the face of the other material", "methods_and_checks": ["r²SCAN relaxations, from a learned potential's search, with the other methods as single points on those structures, scaled to their own lattices. They're at 0 K, with one guest in a small periodic cell. A guest is kept to its named sort of site, in the bulk too, though it may prefer another. In our tests on 6 cases at interfaces, twice the area moved the lowest segregation energy by 0.04 eV on average (8% of the mean size, and at most 0.11 eV), and the change in the work of separation by 0.07 eV on average (8% of the mean size, and at most 0.18 eV). Harder searches on other potentials found a form over 0.05 eV lower, in the bulk or at the interface, in none of 20 random cases, and on the faces in 4 of 20. None of those tests had a compound wire or SiO2. An added guest in a conducting compound has many forms. This sort missed its lab check, of the sign of a guest's effect on adhesion. With the guest in the lowest form that counted on either face, r²SCAN (in some cases r²SCAN+rVV10) had the right sign in 12 of 13 cases where it lowers a measured adhesion, and in 6 of 11 where it raises one (3 of 11 before we found values on oxides' faces unsound, and stopped counting them). With the guest kept on the wire's face those were 9 of 13 and 9 of 11. Most of the measurements are loose, and a bare face can be far more reactive than a real one."], "members": [{"member": "H as an interstitial", "note": "In r²SCAN, PBEsol and RPBE, on the faces, the cell without the guest is magnetic, and the guest can change its moments. The clean Al3Sc parts more easily within itself, so this isn't where the joint would break, and its own atoms may also gain by staying on the other face. ", "r²SCAN": -1.3, "PBEsol": -1.37, "RPBE": -1.39}, {"member": "B as an interstitial", "note": "In r²SCAN, PBEsol and RPBE, on the faces, the cell without the guest is magnetic, and the guest can change its moments. The clean Al3Sc parts more easily within itself, so this isn't where the joint would break, and its own atoms may also gain by staying on the other face. ", "r²SCAN": -0.92, "PBEsol": -1.43, "RPBE": -1.11}, {"member": "C as an interstitial", "note": "In r²SCAN, PBEsol and RPBE, on the faces, the cell without the guest is magnetic, and the guest can change its moments. The clean Al3Sc parts more easily within itself, so this isn't where the joint would break, and its own atoms may also gain by staying on the other face. ", "r²SCAN": 1.03, "PBEsol": 0.13, "RPBE": 0.58}, {"member": "N as an interstitial", "note": "In r²SCAN, PBEsol and RPBE, on the faces, the cell without the guest is magnetic, and the guest can change its moments. The clean Al3Sc parts more easily within itself, so this isn't where the joint would break, and its own atoms may also gain by staying on the other face. ", "r²SCAN": 1.58, "PBEsol": 0.79, "RPBE": 1.0}, {"member": "O as an interstitial", "note": "In r²SCAN, PBEsol and RPBE, on the faces, the cell without the guest is magnetic, and the guest can change its moments. The clean Al3Sc parts more easily within itself, so this isn't where the joint would break, and its own atoms may also gain by staying on the other face. ", "r²SCAN": 1.06, "PBEsol": 0.47, "RPBE": 0.57}, {"member": "F as an interstitial", "note": "In r²SCAN, PBEsol and RPBE, on the faces, the cell without the guest is magnetic, and the guest can change its moments. The clean Al3Sc parts more easily within itself, so this isn't where the joint would break, and its own atoms may also gain by staying on the other face. ", "r²SCAN": -2.53, "PBEsol": -2.75, "RPBE": -2.69}], "agreement": {"margin": 0.05, "all methods": {"on_each_member's_sign": {"agree": 6, "disagree": 0}, "on_each_pair's_order": {"agree": 13, "disagree": 1, "too_close_to_tell": 1}}, "PBEsol against r²SCAN": {"on_each_member's_sign": {"agree": 6, "disagree": 0}, "on_each_pair's_order": {"agree": 13, "disagree": 1, "too_close_to_tell": 1}, "mean_difference": -0.513, "mean_absolute_difference_as_percent_of_the_mean_size": 36.6, "mean_absolute_difference_in_changes_between_members_as_percent_of_their_mean_size": 20.1}, "RPBE against r²SCAN": {"on_each_member's_sign": {"agree": 6, "disagree": 0}, "on_each_pair's_order": {"agree": 14, "disagree": 0, "too_close_to_tell": 1}, "mean_difference": -0.327, "mean_absolute_difference_as_percent_of_the_mean_size": 23.3, "mean_absolute_difference_in_changes_between_members_as_percent_of_their_mean_size": 12.5}}}]}